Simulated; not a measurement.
{"series": "dissociative adsorption, as the face changes (reaction: GaCl₃(g) → GaCl₂* + Cl*; crystal: GaN; cover of the other sites: none)", "what_changes": "the face", "about": "These values are gathered from the members' own records, and the series may have further members that aren't given here. A pair of members is compared in the methods that have both. The methods disagree on it if two put it in opposite orders, each by more than any stated margin, and it's otherwise too close to tell if one is within that margin. Signs are counted likewise. A percentage is null where the mean size is within the margin. Agreement between methods doesn't show that they're right.", "quantities": [{"quantity": "the barrier from the lowest earlier minimum on the surface to the saddle, in eV", "methods_and_checks": ["Plane-wave PAW DFT on slabs in the DFT code, with no zero-point terms. A learned potential proposed the structures, r²SCAN+rVV10 converged them, and any other method is a single point on those. This sort of step missed our check against measurements. Against 3 measured activation energies of hydrides' and HCl's sticking on Si(001) and Ge(001), with zero-point terms added and the lowest of our mechanisms for each, r²SCAN+rVV10 was off by 0.33 eV on average (98% of their mean size), and too low in each. On the same structures the error was 0.26 eV (77%) in HSE06-D3(BJ), 0.21 eV (62%) in rev-vdW-DF2, 0.19 eV (57%) in RPBE. An apparent activation energy of sticking is only a rough measure of the saddle's energy from the gas. RPBE has no dispersion term, so can put a state that dispersion binds, as it does a large adsorbed molecule, far too high. The methods' agreement is therefore also counted without it."], "members": [{"member": "(000-1)-2×2 with metal adatoms, at an adatom and the nearest rest atom (bare Ga and bare N)", "r²SCAN+rVV10": 0.46, "HSE06-D3(BJ)": 0.42, "rev-vdW-DF2": 0.42, "RPBE": 0.23, "ωB97M-V": 0.41}, {"member": "(0001)-2×2 with metal adatoms, at an adatom and the nearest rest atom (bare Ga and bare Ga)", "note": "Its own record lists a doubt. Its saddle is very loose, or another motion's.", "r²SCAN+rVV10": 0.53, "HSE06-D3(BJ)": 0.54, "rev-vdW-DF2": 0.43, "RPBE": 0.41}, {"member": "(10-10), at two bonded surface atoms (bare Ga and bare N)", "note": "No stable product was found."}, {"member": "(11-20), at two bonded surface atoms (bare Ga and bare N)", "note": "Its own record says why its value may be off, so it's left out here."}], "agreement": {"margin": 0.03, "all methods but RPBE": {"on_each_member's_sign": {"agree": 2, "disagree": 0}, "on_each_pair's_order": {"agree": 0, "disagree": 0, "too_close_to_tell": 1}}, "all methods": {"on_each_member's_sign": {"agree": 2, "disagree": 0}, "on_each_pair's_order": {"agree": 0, "disagree": 0, "too_close_to_tell": 1}}, "HSE06-D3(BJ) against r²SCAN+rVV10": {"on_each_member's_sign": {"agree": 2, "disagree": 0}, "on_each_pair's_order": {"agree": 1, "disagree": 0}, "mean_difference": -0.015, "mean_absolute_difference_as_percent_of_the_mean_size": 5.1, "mean_absolute_difference_in_changes_between_members_as_percent_of_their_mean_size": 71.4}, "rev-vdW-DF2 against r²SCAN+rVV10": {"on_each_member's_sign": {"agree": 2, "disagree": 0}, "on_each_pair's_order": {"agree": 0, "disagree": 0, "too_close_to_tell": 1}, "mean_difference": -0.07, "mean_absolute_difference_as_percent_of_the_mean_size": 14.1, "mean_absolute_difference_in_changes_between_members_as_percent_of_their_mean_size": 85.7}, "RPBE against r²SCAN+rVV10": {"on_each_member's_sign": {"agree": 2, "disagree": 0}, "on_each_pair's_order": {"agree": 1, "disagree": 0}, "mean_difference": -0.175, "mean_absolute_difference_as_percent_of_the_mean_size": 35.4, "mean_absolute_difference_in_changes_between_members_as_percent_of_their_mean_size": 157.1}}}, {"quantity": "the largest rise on the whole way from the reactants to the products, any desorption included, in eV", "methods_and_checks": ["Plane-wave PAW DFT on slabs in the DFT code, with no zero-point terms. A learned potential proposed the structures, r²SCAN+rVV10 converged them, and any other method is a single point on those. This sort of step missed our check against measurements. Against 3 measured activation energies of hydrides' and HCl's sticking on Si(001) and Ge(001), with zero-point terms added and the lowest of our mechanisms for each, r²SCAN+rVV10 was off by 0.33 eV on average (98% of their mean size), and too low in each. On the same structures the error was 0.26 eV (77%) in HSE06-D3(BJ), 0.21 eV (62%) in rev-vdW-DF2, 0.19 eV (57%) in RPBE. An apparent activation energy of sticking is only a rough measure of the saddle's energy from the gas. RPBE has no dispersion term, so can put a state that dispersion binds, as it does a large adsorbed molecule, far too high. The methods' agreement is therefore also counted without it."], "members": [{"member": "(000-1)-2×2 with metal adatoms, at an adatom and the nearest rest atom (bare Ga and bare N)", "r²SCAN+rVV10": 0.46, "HSE06-D3(BJ)": 0.42, "rev-vdW-DF2": 0.42, "RPBE": 0.23, "ωB97M-V": 0.41}, {"member": "(0001)-2×2 with metal adatoms, at an adatom and the nearest rest atom (bare Ga and bare Ga)", "note": "Its own record lists a doubt. Its saddle is very loose, or another motion's.", "r²SCAN+rVV10": 0.53, "HSE06-D3(BJ)": 0.54, "rev-vdW-DF2": 0.43, "RPBE": 0.41}, {"member": "(10-10), at two bonded surface atoms (bare Ga and bare N)", "note": "No stable product was found."}, {"member": "(11-20), at two bonded surface atoms (bare Ga and bare N)", "note": "Its own record says why its value may be off, so it's left out here."}], "agreement": {"margin": 0.03, "all methods but RPBE": {"on_each_member's_sign": {"agree": 2, "disagree": 0}, "on_each_pair's_order": {"agree": 0, "disagree": 0, "too_close_to_tell": 1}}, "all methods": {"on_each_member's_sign": {"agree": 2, "disagree": 0}, "on_each_pair's_order": {"agree": 0, "disagree": 0, "too_close_to_tell": 1}}, "HSE06-D3(BJ) against r²SCAN+rVV10": {"on_each_member's_sign": {"agree": 2, "disagree": 0}, "on_each_pair's_order": {"agree": 1, "disagree": 0}, "mean_difference": -0.015, "mean_absolute_difference_as_percent_of_the_mean_size": 5.1, "mean_absolute_difference_in_changes_between_members_as_percent_of_their_mean_size": 71.4}, "rev-vdW-DF2 against r²SCAN+rVV10": {"on_each_member's_sign": {"agree": 2, "disagree": 0}, "on_each_pair's_order": {"agree": 0, "disagree": 0, "too_close_to_tell": 1}, "mean_difference": -0.07, "mean_absolute_difference_as_percent_of_the_mean_size": 14.1, "mean_absolute_difference_in_changes_between_members_as_percent_of_their_mean_size": 85.7}, "RPBE against r²SCAN+rVV10": {"on_each_member's_sign": {"agree": 2, "disagree": 0}, "on_each_pair's_order": {"agree": 1, "disagree": 0}, "mean_difference": -0.175, "mean_absolute_difference_as_percent_of_the_mean_size": 35.4, "mean_absolute_difference_in_changes_between_members_as_percent_of_their_mean_size": 157.1}}}, {"quantity": "the saddle's energy from the gas, in eV", "methods_and_checks": ["Plane-wave PAW DFT on slabs in the DFT code, with no zero-point terms. A learned potential proposed the structures, r²SCAN+rVV10 converged them, and any other method is a single point on those. This sort of step missed our check against measurements. Against 3 measured activation energies of hydrides' and HCl's sticking on Si(001) and Ge(001), with zero-point terms added and the lowest of our mechanisms for each, r²SCAN+rVV10 was off by 0.33 eV on average (98% of their mean size), and too low in each. On the same structures the error was 0.26 eV (77%) in HSE06-D3(BJ), 0.21 eV (62%) in rev-vdW-DF2, 0.19 eV (57%) in RPBE. An apparent activation energy of sticking is only a rough measure of the saddle's energy from the gas. RPBE has no dispersion term, so can put a state that dispersion binds, as it does a large adsorbed molecule, far too high. The methods' agreement is therefore also counted without it."], "members": [{"member": "(000-1)-2×2 with metal adatoms, at an adatom and the nearest rest atom (bare Ga and bare N)", "r²SCAN+rVV10": -3.96, "HSE06-D3(BJ)": -4.4, "rev-vdW-DF2": -3.49, "RPBE": -2.63, "ωB97M-V": -4.4}, {"member": "(0001)-2×2 with metal adatoms, at an adatom and the nearest rest atom (bare Ga and bare Ga)", "note": "Its own record lists a doubt. Its saddle is very loose, or another motion's.", "r²SCAN+rVV10": -2.65, "HSE06-D3(BJ)": -2.92, "rev-vdW-DF2": -2.49, "RPBE": -1.46}, {"member": "(10-10), at two bonded surface atoms (bare Ga and bare N)", "note": "No stable product was found."}, {"member": "(11-20), at two bonded surface atoms (bare Ga and bare N)", "note": "Its own record says why its value may be off, so it's left out here."}], "agreement": {"margin": 0.03, "all methods but RPBE": {"on_each_member's_sign": {"agree": 2, "disagree": 0}, "on_each_pair's_order": {"agree": 1, "disagree": 0}}, "all methods": {"on_each_member's_sign": {"agree": 2, "disagree": 0}, "on_each_pair's_order": {"agree": 1, "disagree": 0}}, "HSE06-D3(BJ) against r²SCAN+rVV10": {"on_each_member's_sign": {"agree": 2, "disagree": 0}, "on_each_pair's_order": {"agree": 1, "disagree": 0}, "mean_difference": -0.355, "mean_absolute_difference_as_percent_of_the_mean_size": 10.7, "mean_absolute_difference_in_changes_between_members_as_percent_of_their_mean_size": 13.0}, "rev-vdW-DF2 against r²SCAN+rVV10": {"on_each_member's_sign": {"agree": 2, "disagree": 0}, "on_each_pair's_order": {"agree": 1, "disagree": 0}, "mean_difference": 0.315, "mean_absolute_difference_as_percent_of_the_mean_size": 9.5, "mean_absolute_difference_in_changes_between_members_as_percent_of_their_mean_size": 23.7}, "RPBE against r²SCAN+rVV10": {"on_each_member's_sign": {"agree": 2, "disagree": 0}, "on_each_pair's_order": {"agree": 1, "disagree": 0}, "mean_difference": 1.26, "mean_absolute_difference_as_percent_of_the_mean_size": 38.1, "mean_absolute_difference_in_changes_between_members_as_percent_of_their_mean_size": 10.7}}}, {"quantity": "the adsorption energy, in eV", "methods_and_checks": ["Plane-wave PAW DFT on slabs in the DFT code, with no zero-point terms. A learned potential proposed the structures, r²SCAN+rVV10 converged them, and any other method is a single point on those. This sort of step missed our check against measurements. Against 3 measured activation energies of hydrides' and HCl's sticking on Si(001) and Ge(001), with zero-point terms added and the lowest of our mechanisms for each, r²SCAN+rVV10 was off by 0.33 eV on average (98% of their mean size), and too low in each. On the same structures the error was 0.26 eV (77%) in HSE06-D3(BJ), 0.21 eV (62%) in rev-vdW-DF2, 0.19 eV (57%) in RPBE. An apparent activation energy of sticking is only a rough measure of the saddle's energy from the gas. RPBE has no dispersion term, so can put a state that dispersion binds, as it does a large adsorbed molecule, far too high. The methods' agreement is therefore also counted without it."], "members": [{"member": "(000-1)-2×2 with metal adatoms, at an adatom and the nearest rest atom (bare Ga and bare N)", "r²SCAN+rVV10": -4.42, "HSE06-D3(BJ)": -4.83, "rev-vdW-DF2": -3.91, "RPBE": -2.86, "ωB97M-V": -4.81}, {"member": "(0001)-2×2 with metal adatoms, at an adatom and the nearest rest atom (bare Ga and bare Ga)", "note": "Its own record lists a doubt. In its adsorbed state a bond of the surface's own has already changed.", "r²SCAN+rVV10": -3.18, "HSE06-D3(BJ)": -3.45, "rev-vdW-DF2": -2.92, "RPBE": -1.87}, {"member": "(10-10), at two bonded surface atoms (bare Ga and bare N)", "note": "Its own record lists a doubt.", "r²SCAN+rVV10": -3.25, "HSE06-D3(BJ)": -3.47, "rev-vdW-DF2": -2.85, "RPBE": -1.78, "ωB97M-V": -3.32}, {"member": "(11-20), at two bonded surface atoms (bare Ga and bare N)", "note": "Its own record lists a doubt. In its lowest product a fragment is also bonded to a further atom of the surface, and other members may have missed such a form. Its reaction energy is for the product in which GaCl₂ goes to the N atom and Cl to the Ga atom, and its other values are for a path on which GaCl₂ goes to the Ga atom and Cl to the N atom.", "r²SCAN+rVV10": -3.21, "HSE06-D3(BJ)": -3.37, "rev-vdW-DF2": -2.76, "RPBE": -1.58}], "agreement": {"margin": 0.03, "all methods but RPBE": {"on_each_member's_sign": {"agree": 4, "disagree": 0}, "on_each_pair's_order": {"agree": 4, "disagree": 1, "too_close_to_tell": 1}}, "all methods": {"on_each_member's_sign": {"agree": 4, "disagree": 0}, "on_each_pair's_order": {"agree": 4, "disagree": 1, "too_close_to_tell": 1}}, "HSE06-D3(BJ) against r²SCAN+rVV10": {"on_each_member's_sign": {"agree": 4, "disagree": 0}, "on_each_pair's_order": {"agree": 4, "disagree": 0, "too_close_to_tell": 2}, "mean_difference": -0.265, "mean_absolute_difference_as_percent_of_the_mean_size": 7.5, "mean_absolute_difference_in_changes_between_members_as_percent_of_their_mean_size": 21.3}, "rev-vdW-DF2 against r²SCAN+rVV10": {"on_each_member's_sign": {"agree": 4, "disagree": 0}, "on_each_pair's_order": {"agree": 4, "disagree": 1, "too_close_to_tell": 1}, "mean_difference": 0.405, "mean_absolute_difference_as_percent_of_the_mean_size": 11.5, "mean_absolute_difference_in_changes_between_members_as_percent_of_their_mean_size": 21.3}, "ωB97M-V against r²SCAN+rVV10": {"on_each_member's_sign": {"agree": 2, "disagree": 0}, "on_each_pair's_order": {"agree": 1, "disagree": 0}, "mean_difference": -0.23, "mean_absolute_difference_as_percent_of_the_mean_size": 6.0, "mean_absolute_difference_in_changes_between_members_as_percent_of_their_mean_size": 27.4}, "RPBE against r²SCAN+rVV10": {"on_each_member's_sign": {"agree": 4, "disagree": 0}, "on_each_pair's_order": {"agree": 4, "disagree": 1, "too_close_to_tell": 1}, "mean_difference": 1.49, "mean_absolute_difference_as_percent_of_the_mean_size": 42.5, "mean_absolute_difference_in_changes_between_members_as_percent_of_their_mean_size": 27.9}}}, {"quantity": "the reaction energy, in eV", "methods_and_checks": ["Plane-wave PAW DFT on slabs in the DFT code, with no zero-point terms. A learned potential proposed the structures, r²SCAN+rVV10 converged them, and any other method is a single point on those. This sort of step missed our check against measurements. Against 3 measured activation energies of hydrides' and HCl's sticking on Si(001) and Ge(001), with zero-point terms added and the lowest of our mechanisms for each, r²SCAN+rVV10 was off by 0.33 eV on average (98% of their mean size), and too low in each. On the same structures the error was 0.26 eV (77%) in HSE06-D3(BJ), 0.21 eV (62%) in rev-vdW-DF2, 0.19 eV (57%) in RPBE. An apparent activation energy of sticking is only a rough measure of the saddle's energy from the gas. RPBE has no dispersion term, so can put a state that dispersion binds, as it does a large adsorbed molecule, far too high. The methods' agreement is therefore also counted without it."], "members": [{"member": "(000-1)-2×2 with metal adatoms, at an adatom and the nearest rest atom (bare Ga and bare N)", "r²SCAN+rVV10": -4.54, "HSE06-D3(BJ)": -5.08, "rev-vdW-DF2": -3.95, "RPBE": -3.17, "ωB97M-V": -5.05}, {"member": "(0001)-2×2 with metal adatoms, at an adatom and the nearest rest atom (bare Ga and bare Ga)", "note": "Its own record lists a doubt.", "r²SCAN+rVV10": -3.59, "HSE06-D3(BJ)": -3.87, "rev-vdW-DF2": -3.42, "RPBE": -2.07}, {"member": "(11-20), at two bonded surface atoms (bare Ga and bare N)", "note": "Its own record lists a doubt. In its lowest product a fragment is also bonded to a further atom of the surface, and other members may have missed such a form. Its reaction energy is for the product in which GaCl₂ goes to the N atom and Cl to the Ga atom, and its other values are for a path on which GaCl₂ goes to the Ga atom and Cl to the N atom.", "r²SCAN+rVV10": -1.84, "HSE06-D3(BJ)": -2.0, "rev-vdW-DF2": -1.49, "RPBE": -0.25}], "agreement": {"margin": 0.03, "all methods but RPBE": {"on_each_member's_sign": {"agree": 3, "disagree": 0}, "on_each_pair's_order": {"agree": 3, "disagree": 0}}, "all methods": {"on_each_member's_sign": {"agree": 3, "disagree": 0}, "on_each_pair's_order": {"agree": 3, "disagree": 0}}, "HSE06-D3(BJ) against r²SCAN+rVV10": {"on_each_member's_sign": {"agree": 3, "disagree": 0}, "on_each_pair's_order": {"agree": 3, "disagree": 0}, "mean_difference": -0.327, "mean_absolute_difference_as_percent_of_the_mean_size": 9.8, "mean_absolute_difference_in_changes_between_members_as_percent_of_their_mean_size": 14.1}, "rev-vdW-DF2 against r²SCAN+rVV10": {"on_each_member's_sign": {"agree": 3, "disagree": 0}, "on_each_pair's_order": {"agree": 3, "disagree": 0}, "mean_difference": 0.37, "mean_absolute_difference_as_percent_of_the_mean_size": 11.1, "mean_absolute_difference_in_changes_between_members_as_percent_of_their_mean_size": 15.6}, "RPBE against r²SCAN+rVV10": {"on_each_member's_sign": {"agree": 3, "disagree": 0}, "on_each_pair's_order": {"agree": 3, "disagree": 0}, "mean_difference": 1.49, "mean_absolute_difference_as_percent_of_the_mean_size": 44.9, "mean_absolute_difference_in_changes_between_members_as_percent_of_their_mean_size": 8.1}}}]}